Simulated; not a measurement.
{"formula": "RbTmMo2O8", "space_group": "C2/c", "property": "band gap", "method": {"name": "HSE06, without phonons or spin–orbit coupling", "program": "our DFT code"}, "notes": ["HSE06's band edges were sought on its k-mesh, at points where the ground state's bands lie at or near their edges, and where its own levels pointed to a narrower gap. So a place that symmetry doesn't fix is usually taken from those bands, and is only rough.", "Real 4f levels can lie within the gap, and absorb light below it.", "Coordinates of k are in the reciprocal axes of the conventional cell.", "The remaining notes are on the crystal's structure and ground state.", "Tm is calculated as trivalent, with its 4f electrons held in the core, so their moment and levels are left out. Its PAW file is pslibrary's, regenerated with an added f projector that was set by agreement with VASP.", "Tm's empty 4f level may really lie below the conduction band, and narrow the gap."], "structure": {"cell": {"a": 10.577, "b": 10.238, "c": 7.647, "beta": 130.84}, "sites": [["Rb", "4e", 0, 0.1936, 0.25], ["Tm", "4e", 0, 0.77, 0.25], ["Mo", "8f", 0.1962, 0.5013, 0.7376], ["O", "8f", 0.0246, 0.3911, 0.9682], ["O", "8f", 0.1271, 0.0787, 0.6979], ["O", "8f", 0.1889, 0.4215, 0.4344], ["O", "8f", 0.2269, 0.1579, 0.1242]], "relaxed_in": "r²SCAN", "starting_structure": "a calculated one from the Materials Project"}, "values": {"band_gap_eV": 4.56, "gap_type": "indirect, but nearly direct", "valence_top_at": "near k = (0, 0.39, 0)", "conduction_bottom_at": "Γ", "least_direct_gap_eV": 4.57, "least_direct_gap_at": "near k = (0, 0.23, 0)"}, "ground_state": {"method": "r²SCAN", "program": "our DFT code", "energy_above_hull_meV_per_atom": 0, "band_gap_eV": 3.52, "magnetic_order_without_4f_moments": "none"}, "notes_on_the_results": {"notes": ["At their nearest, the two edges' k-points lie 0.24 Å⁻¹ apart."], "on_the_method": {"known_error": "In our tests on 35 oxides of early transition metals to which it gave over 4 eV, HSE06's gap was always wider than the measured one, mostly an edge of absorption, by 1.0 eV on average."}}, "run_times": {"this_property": ["Our DFT code, HSE06 single point with band energies (24 atoms, 16 k-points, bands at 5 k-points): 2.6 min on 16 vCPUs (Intel Xeon)."]}}